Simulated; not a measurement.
{"formula": "GeO2", "space_group": "P4_2/mnm", "property": "phonon-limited carrier mobility", "of": {"carriers": "electrons"}, "method": {"name": "Iterated Boltzmann equation with all phonons and electron–phonon matrix elements in PBEsol at the structure given, dipoles and quadrupoles included, on bands that our own script fitted to HSE06's, without spin–orbit coupling", "program": "ABINIT 10.8.3, and our DFT code for HSE06's bands", "known_error": "It leaves out defects, dopants, polarons and two-phonon scattering, and in our tests ten mobilities of crystals without oxygen came out 0.7 to 3.2 times those measured, and those of KTaO₃'s and anatase's electrons, which lie in bands of d states, five and eight times."}, "notes": ["The conductivity mass is the harmonic mean over three axes.", "Values without an axis are means over directions.", "The acoustic phonons' share is that of the resistivity's mean over directions, on the coarser mesh of wavevectors.", "The remaining notes are on the crystal's structure and ground state.", "The gap in r²SCAN is typically 20 to 30% too narrow, by our tests."], "caution": "Some of these results are doubtful; see the notes after them.", "values": {"drift_mobility_300K_cm2_per_V_s": 410, "drift_mobility_by_axis_300K_cm2_per_V_s": {"a": 360, "c": 500}, "weighted_mobility_300K_cm2_per_V_s": 59, "diffusion_coefficient_300K_cm2_per_s": 11, "momentum_relaxation_time_300K_fs": 65, "acoustic_branches_share_of_resistance_to_nearest_5_percent": 5, "conductivity_mass_300K_in_electron_masses": 0.28, "conductivity_mass_by_axis_300K_in_electron_masses": {"a": 0.31, "c": 0.24}, "density_of_states_mass_of_all_valleys_300K_in_electron_masses": 0.28, "effective_density_of_states_300K_1e19_per_cm3": 0.36, "modelled_seebeck_coefficient_at_1e18_per_cm3_300K_microvolt_per_K": -280, "modelled_highest_power_factor_300K_microwatt_per_cm_K2": 6.0, "electronic_permittivity": 3.9, "static_permittivity": 14.0, "highest_phonon_energy_meV": 102}, "structure": {"cell": {"a": 4.411, "c": 2.87}, "sites": [["Ge", "2a", 0, 0, 0], ["O", "4f", 0.306, 0.306, 0]], "relaxed_in": "r²SCAN", "starting_structure": "a calculated one from the Materials Project"}, "measured": ["The measured static permittivity is 14.5, in the basal plane (quoted by Bushick et al., arXiv:1911.09750, 2019).", "A static permittivity can change greatly with temperature where a phonon is soft."], "ground_state": {"method": "r²SCAN", "program": "our DFT code", "energy_above_hull_meV_per_atom": 0, "magnetic_order": "none"}, "notes_on_the_results": {"notes": ["The electrons lie in one valley at Γ.", "The permittivities are PBEsol's, with its gap widened by 2.01 eV, as much as HSE06 widens it between PBEsol's edges. 1/ε∞ − 1/ε₀, together with the polar phonons' energy, sets how strongly those of long wavelength scatter. At shorter wavelengths the scattering keeps more of PBEsol's own screening.", "The Seebeck coefficient and the power factor are from a model with these carriers alone, in which the conductivity is a power of the energy, fitted to the Boltzmann equation's solution. The power factor is the highest within the doping that the model covers, at about 4 × 10¹⁸ per cm³. The model leaves out scattering by dopants, screening by their carriers, and phonon drag. In our tests on 19 samples of seven crystals, within the doping that it covers, it gave 0.3 to 1.4 times the measured Seebeck coefficients, and typically 0.8 times. It gave 1.2 to 6 times four measured power factors. Whether a crystal with so wide a gap can be doped that far isn't calculated. With a third as many wavevectors the power factor is 8% higher.", "With PBEsol's own bands (conductivity mass 0.26 mₑ) and electronic permittivity (4.5), the mobility would be about 1.2 times as high. With a third as many wavevectors for the carriers, the mobility is 6% higher. That is for the mean. The coarser mesh gives 370 in the basal plane and 550 along c.", "The remaining notes are on the crystal's structure and ground state.", "The crystal's relaxation began in space group Pnnm with 6 atoms in the primitive cell, and ended within 0.03 Å of the higher symmetry of space group P4_2/mnm."]}, "run_times": {"this_property": ["ABINIT, PBEsol search for band valleys with its ground state (6 atoms): 2.1 min on 32 vCPUs (AMD EPYC).", "ABINIT, PBEsol DFPT electron–phonon coupling with its ground state and iterative Boltzmann mobilities (6 atoms, 96-point q-mesh, k-meshes up to 60×60×114 near the band edge): 50 min on 60 vCPUs (AMD EPYC)."]}}